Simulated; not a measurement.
{"formula": "Mg4ZnSe5", "space_group": "R3m", "property": "point defect", "of": {"defect": "Al on Zn's site"}, "method": {"name": "HSE06 supercell at one k-point, with the atoms held where r²SCAN+rVV10 left them after a search in PBEsol, and corrected for its size", "program": "VASP 6.6.1, with our DFT code for the band gap and the permittivities, and pydefect 0.10.1 for the correction", "known_error": "Twenty donors' levels were 0.13 eV from measured ones on average, but the eight deeper than 0.1 eV were 0.3 off and the worst 1.2."}, "notes": ["Charges from +1 to −1 were calculated, in a supercell of 70 atoms whose images lie 11.0 Å apart. There, at one mean-value k-point, away from Γ, VASP relaxed twelve defect structures with PBEsol, and then, with r²SCAN+rVV10, the best at each charge that the defect held. A relaxation stops, often at its first step in the second functional, once it is predicted to gain under 4 meV more in the first or 8 meV in the second, and that gain is counted. One that runs out of steps may have up to 50 meV left. The size correction (after Kumagai and Oba) uses a static permittivity of 7.0 to 7.3 by axis.", "Only the nearest neighbours are listed, so longer bonds may be left out.", "The remaining notes are on the crystal's structure and ground state.", "The gap in r²SCAN+rVV10 is typically 20 to 30% too narrow, by our tests."], "caution": "Some of these results are doubtful; see the notes after them.", "values": {"host_band_gap_eV": 3.05, "stable_charges": [1, 0], "further_charges_may_be_stable": true, "transition_levels": [{"charges": "+1/0", "above_valence_band_eV": null, "below_conduction_band_eV": null}]}, "structure": {"cell": {"a": 4.146, "c": 50.966}, "sites": [["Mg", "3a", 0, 0, 0], ["Mg", "3a", 0, 0, 0.1979], ["Mg", "3a", 0, 0, 0.4011], ["Mg", "3a", 0, 0, 0.5989], ["Zn", "3a", 0, 0, 0.7994], ["Se", "3a", 0, 0, 0.1475], ["Se", "3a", 0, 0, 0.3508], ["Se", "3a", 0, 0, 0.5486], ["Se", "3a", 0, 0, 0.7514], ["Se", "3a", 0, 0, 0.9497]], "relaxed_in": "r²SCAN+rVV10", "starting_structure": "a calculated one from the Alexandria database"}, "ground_state": {"method": "r²SCAN+rVV10", "program": "our DFT code", "energy_above_hull_meV_per_atom": 30, "magnetic_order": "none"}, "notes_on_the_results": {"notes": ["VASP then ran HSE06 on three of the defect's structures and on the perfect cell, with the atoms held. Those are the states that were stable in r²SCAN or might become so, and the hybrid hasn't tested any other charge. The valence-band top is the perfect cell's highest level, moved by r²SCAN's step from its k-point to the true top, and the gap of 3.0 eV is HSE06's by our DFT code.", "As the Fermi level rises through the gap, the defect's charge goes from +1 to 0. (+1/0) isn't settled: at a charge of 0, the search for a trapped electron found only one that has at most a quarter of its orbital on any one atom, and whose depth this method can't give. It isn't known whether the defect can turn negative.", "Counting from the valence-band top, the study from r²SCAN+rVV10's energies, in the same gap, has (+1/0) not settled.", "At a charge of +1, it has 4 Se at 2.39 to 2.45 Å, where Zn had 4 Se at 2.45 to 2.51 Å.", "These further numbers aren't settled. By HSE06's own states, at +1, 0 and −1, (+1/0) lies 0.28 eV inside the conduction band. The energy of an electron in a wide orbital depends on the cell. At its one k-point, the perfect crystal's lowest empty level lies 0.88 eV above the conduction-band bottom, and the electron gains up to 0.07 eV by exchange with itself.", "HSE06 often makes so wide a gap too narrow, by a few tenths of an eV or, in the widest, by over 2 eV, so levels may lie further from one edge or both than is given, and one just inside the true gap may be missed."]}, "run_times": {"this_property": ["Our DFT code, r²SCAN single point, 2 runs (10 atoms): 6 s (49 k-points) and 10 s (196 k-points) on 4 vCPUs (AMD EPYC 9R45).", "Our DFT code, r²SCAN single point with band energies, 3 runs (10 atoms): from 6 s (49 k-points, bands at 3 k-points) to 13 s (49 k-points, bands at 28 k-points) on 4 vCPUs, summing to 28 s.", "Our DFT code, HSE06 single point (10 atoms, 49 k-points): 31 s on 16 vCPUs (Intel Xeon).", "Our DFT code, r²SCAN DFPT Γ-point phonons, permittivity and Born charges with their ground state (10 atoms, 100 k-points, further k-points of its own for the field's response): 3.6 min on 4 vCPUs (Intel Xeon).", "pydefect, finite-size charge corrections, 18 runs: 2 to 4 s each on 4 vCPUs (AMD EPYC), summing to 45 s.", "Its runs, timed or not, include those on the perfect crystal, and the semilocal search for the defect's structures."]}}